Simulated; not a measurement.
{"formula": "SiS2", "space_group": "P2_1/c", "property": "one free layer's structure and bands, and the energy to peel it off the crystal", "method": {"name": "r²SCAN+rVV10, with HSE06 for the gap that is marked so", "program": "dft", "known_error": "In our tests its exfoliation energies lay within the wide scatter of measurements for three crystals and 35% under the one measurement for a fourth, the gaps of 11 monolayers were on average a fifth narrower than tunnelling spectra give on a substrate (which itself narrows them), and the ionisation energies of three dichalcogenides were within 0.15 eV of the usual values on a substrate, so that with the narrow gaps their affinities came out 0.4 to 0.6 eV too large, while wide-gap BN's ionisation energy was 1.5 eV too small. Those tests were all without HSE06."}, "notes": ["The layer's values leave out spin–orbit coupling.", "The shortest contact between the crystal's layers is S–S.", "The layer was relaxed with about 14 Å of vacuum between its images, keeping its symmetry, and wasn't tested for distortions or unstable vibrations. Its cell is converged to about 0.3% by its stress, with any steps made between relaxations in fixed cells.", "The space group and the ground state are the bulk crystal's, as are the sizes of the errors in the later notes, though their warnings about the method hold for the layer too.", "The remaining notes are on the crystal's structure and ground state.", "A crystal with this formula and space group has been made, but this one began from another, predicted structure, and needn't have the same arrangement of atoms.", "The gap in r²SCAN+rVV10 is typically 20 to 30% too narrow, by our tests."], "caution": "Some of these results are doubtful; see the notes after them.", "structure": {"free_layer": {"layer_group_in_its_standard_setting": "p2_1/b11", "cell": {"a": 6.532, "b": 15.667, "gamma": 90.0}, "columns": ["element", "x", "y", "height_Å"], "atoms": [["Si", 0.408, 0.7313, -0.51], ["Si", 0.908, 0.7687, -0.51], ["Si", 0.4157, 0.0782, -0.298], ["Si", 0.9157, 0.4218, -0.298], ["Si", 0.0843, 0.5782, 0.298], ["Si", 0.5843, 0.9218, 0.298], ["Si", 0.092, 0.2313, 0.51], ["Si", 0.592, 0.2687, 0.51], ["S", 0.1584, 0.7532, -1.855], ["S", 0.6584, 0.7468, -1.855], ["S", 0.4602, 0.9691, -1.538], ["S", 0.9602, 0.5309, -1.538], ["S", 0.0806, 0.3165, -1.147], ["S", 0.5806, 0.1835, -1.147], ["S", 0.0955, 0.1047, -0.272], ["S", 0.5955, 0.3953, -0.272], ["S", 0.4045, 0.6047, 0.272], ["S", 0.9045, 0.8953, 0.272], ["S", 0.4194, 0.8165, 1.147], ["S", 0.9194, 0.6835, 1.147], ["S", 0.0398, 0.4691, 1.538], ["S", 0.5398, 0.0309, 1.538], ["S", 0.3416, 0.2532, 1.855], ["S", 0.8416, 0.2468, 1.855]], "relaxed_in": "r²SCAN+rVV10"}, "bulk_crystal": {"cell": {"a": 6.526, "b": 15.585, "c": 11.505, "beta": 90.95}, "sites": [["Si", "4e", 0.1611, 0.1574, 0.2836], ["Si", "4e", 0.1665, 0.5064, 0.2888], ["Si", "4e", 0.3351, 0.1485, 0.7246], ["Si", "4e", 0.3371, 0.6959, 0.219], ["S", "4e", 0.0869, 0.6765, 0.1001], ["S", "4e", 0.1551, 0.032, 0.2091], ["S", "4e", 0.1663, 0.2479, 0.1458], ["S", "4e", 0.223, 0.1064, 0.8891], ["S", "4e", 0.2808, 0.0353, 0.6247], ["S", "4e", 0.3306, 0.6124, 0.3655], ["S", "4e", 0.3439, 0.6752, 0.7807], ["S", "4e", 0.4182, 0.1716, 0.3984]], "relaxed_in": "r²SCAN+rVV10", "starting_structure": "a guess, made by putting other elements into another crystal's structure, and relaxing or resizing it with learned potentials"}}, "values": {"exfoliation_energy_meV_per_Å2": 10.5, "exfoliation_energy_meV_per_atom": 44, "layer_band_gap_eV": 3.59, "layer_gap_is_direct": true, "layer_valence_top_at": "Γ", "layer_conduction_bottom_at": "Γ", "layer_band_gap_hse06_eV": 4.25, "layer_ionisation_energy_eV": 6.72, "layer_electron_affinity_eV": 3.13, "layer_magnetic_order": "none", "layer_thickness_between_outermost_nuclei_Å": 3.71, "layer_strain_when_freed_percent": {"least": 0.1, "greatest": 0.5}, "layer_spacing_in_the_crystal_Å": 5.75, "shortest_contact_between_layers_Å": 3.46}, "ground_state": {"method": "r²SCAN+rVV10", "program": "dft", "energy_above_hull_meV_per_atom": 0, "magnetic_order": "none"}, "notes_on_the_results": {"notes": ["Where the edges lie is less sure than the gap, since other valleys may come close.", "In HSE06, by the DFT code, at the same positions and without spin–orbit coupling, the layer's gap is 4.25 eV, direct or nearly so. The crystal's gap in HSE06 is 4.12 eV."]}, "run_times": {"this_property": ["r²SCAN+rVV10 single point, 12 runs: from 10 s (24 atoms, 8 k-points, cell with vacuum) to 23 s (48 atoms, 24 k-points) on 16 vCPUs (AMD EPYC), summing to 3.6 min.", "r²SCAN+rVV10 relaxation in a fixed cell, 4 runs (24 atoms, 8 k-points, cell with vacuum): from 18 s (5 steps) to 28 s (7 steps) on 16 vCPUs (AMD EPYC), summing to 91 s.", "r²SCAN+rVV10 single point with band energies, 2 runs (24 atoms, 8 k-points, cell with vacuum): 16 s (bands at 10 k-points) and 25 s (bands at 16 k-points) on 16 vCPUs (AMD EPYC).", "HSE06 single point with band energies, 2 runs (4 k-points): 25 s (48 atoms, bands at 2 k-points) and 29 s (24 atoms, bands at 3 k-points, cell with vacuum) on 32 vCPUs (AMD EPYC).", "Together these used 2.0 vCPU-hours."]}}